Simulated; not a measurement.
{"compound": "Zn2(C11H17)2", "formula": "C22H34Zn2", "g_per_mol": 429.3, "ligands_with_charges_guessed_from_their_bond_lengths": {"C11H17": "CCc1c(C)c(C)[c-](C)c1C, bound by 5 C"}, "crystal": "The start is a measured structure (at 100 K, Abdessamad Grirrane et al., 2007, doi:10.1021/ja0668217; COD 4108986). As it's used here, it's in P-1 and is made of molecules, with 2 C22H34Zn2 in a primitive cell.", "method": "Plane-wave PAW DFT in VASP 6.6.1, at 520 eV, without spin–orbit coupling. rev-vdW-DF2 relaxed the crystal, with its cell and in its starting symmetry unless a mode at Γ proved clearly unstable, and the free molecule. r²SCAN-D4, r²SCAN+rVV10 and, in all but the dearest crystals, PBE0-D4 are single points on those structures. The compound is taken to stay this crystal and to evaporate whole: melting, other crystal forms, the loss of a ligand and decomposition weren't calculated, so a value doesn't show that it can be sublimed. Each molecule is in a cube that keeps it over 9 Å from its images, with a dipole correction. The crystal's k-mesh is 3×2×1 for its energies, in a primitive cell of 7.0×10.3×14.8 Å, and repeats over at least 10.5 Å for its relaxation. PBE0's exact exchange is cut off at 7 Å in both phases. No other size of molecule was tried in the vapour. Its vibrations weren't calculated, so it has no vapour pressure, and the crystal's stability is untested.", "known_errors": ["In a check against measurements, rev-vdW-DF2 met our marks for enthalpies and temperatures, but missed our mark for changes between like compounds. They're mostly halides, carbonyls, cyclopentadienyls and β-diketonates, with no amide or alkoxide. Some vibrations, single points and gases' shapes were redone after its first scores.", "On 69 measured crystals the enthalpy's mean error was 13% in rev-vdW-DF2, 13% in r²SCAN-D4, 19% in r²SCAN+rVV10 and 11% in PBE0-D4, with biases of +8%, +3%, +17% and +3%. Part of that is the measurements', as two of one compound differ by 13% on average, in the 39 that have several. In rev-vdW-DF2 the change between 92 like pairs was off by 14 kJ/mol (81% of its mean size), with the right sign in 40 of the 53 changes of 10 kJ/mol or more.", "On 29, the kelvins at which a measured pressure is reached were off by 8%, 12%, 8% and 12%, in that order of methods, and the pressures by a mean 1.0, 1.6, 1.0 and 1.7 powers of ten. For the 16 metal-organics, hypothetical packings included, log10 of the calculated pressure over the measured one averaged +1.2, +1.9, +0.1 and +2.4, and 9 M(acac)3's entropies of sublimation were 12 to 20% too high, which r²SCAN+rVV10's high enthalpies offset.", "Hypothetical packings were off by 24% in 25 enthalpies and 15% in 6 temperatures, in rev-vdW-DF2. The worst temperature, ZrBr4's, was off by -44%.", "A second DFT program, our DFT code, repeated 44 early crystals' static energies on the same structures. It differed by a mean 1.5% in r²SCAN+rVV10, but was always lower in rev-vdW-DF2: by 4 to 7% for compounds with carbon, and by up to 18% for halides.", "In small crystals, 680 eV (six tested) or finer grids (five) moved the static energies by 0.6% at most. Another 3 Å on the least vacuum and the mesh's least repeat (eleven) moved them by up to 0.3%, or 2% in SbI3. A larger cell for the vibrations moved six crystals' entropies by up to 1.6%, and their lowest optical modes by up to 7%, but in 39 whose first cell had forces of over 0.04 eV/Å it moved the entropy by up to 6%, and in 17 of those a low mode by 10 to 58%. ", "For a random 30 early molecules of over 35 atoms, a longer search of the gas's shapes, from another seed, gained at most 0.6 kJ/mol (0.3% of the static energy). "], "spin": {"net_unpaired_electrons": "0", "about": "No other spin of the crystal's own molecule was calculated. The monomer's spin was chosen separately."}, "sublimation": [{"change": "Zn2(C11H17)2, crystal → Zn2(C11H17)2, gas", "static_energy_kJ_per_mol": {"rev-vdW-DF2": 145.5, "r²SCAN-D4": 128.7, "r²SCAN+rVV10": 151.0, "PBE0-D4": 122.1, "range": "28.9 kJ/mol, 21% of their mean size"}, "enthalpy_at_298_K_kJ_per_mol_guessed_as_2RT_less": {"rev-vdW-DF2": 140.5, "r²SCAN-D4": 123.8, "r²SCAN+rVV10": 146.0, "PBE0-D4": 117.2, "range": "28.8 kJ/mol, 22% of their mean size"}}, {"change": "1/2 Zn2(C11H17)2, crystal → ZnC11H17 (the monomer), gas", "static_energy_kJ_per_mol": {"rev-vdW-DF2": 217.1, "r²SCAN-D4": 228.3, "r²SCAN+rVV10": 243.1, "PBE0-D4": 224.3, "range": "26.0 kJ/mol, 11% of their mean size"}, "enthalpy_at_298_K_kJ_per_mol_guessed_as_2RT_less": {"rev-vdW-DF2": 212.2, "r²SCAN-D4": 223.3, "r²SCAN+rVV10": 238.2, "PBE0-D4": 219.4, "range": "26.0 kJ/mol, 12% of their mean size"}}], "parts_of_the_first_static_energy_kJ_per_mol": {"parting_the_rigid_molecules_in_rev-vdW-DF2": 152.5, "their_relaxing_in_the_gas_in_rev-vdW-DF2": -7.0, "the_D4_term_of_r²SCAN-D4": 89.7, "the_D4_term_of_PBE0-D4": 147.5}, "in_rev-vdW-DF2": {"mean_bonds_Å": {"measured": {"Zn–C": 2.276, "Zn–Zn": 2.295}, "relaxed_crystal": {"Zn–C": 2.285, "Zn–Zn": 2.279}, "gas": {"Zn–C": 2.279, "Zn–Zn": 2.27}}, "crystal": {"density_g_per_cm3": 1.39, "short_contacts_between_molecules_Å": {"C···H": 2.58, "H···H": 2.14, "C···C": 3.47, "Zn···C": 3.67}, "space_group": "P-1", "hall_symbol": "-P 1", "cell_Å_and_degrees": [6.98, 10.259, 14.791, 85.955, 89.888, 76.14], "fractional_sites": "Zn 0.5781 0.4795 0.7025; Zn 0.6485 0.6799 0.7274; C 0.6628 0.3610 0.9316; C 0.8963 0.8652 0.9712; C 0.6159 0.2865 0.5312; C 0.1824 0.4179 0.5955; C 0.8504 0.8681 0.5768; C 0.4141 0.9965 0.6464; C 0.8846 0.1692 0.7084; C 0.1857 0.3859 0.8153; C 0.1120 0.7252 0.7463; C 0.4089 0.9268 0.8589; C 0.6181 0.2444 0.8822; C 0.8359 0.7535 0.9226; C 0.5554 0.3049 0.6276; C 0.3582 0.3638 0.6572; C 0.7762 0.8527 0.6712; C 0.5806 0.9085 0.7021; C 0.6759 0.2522 0.7071; C 0.3590 0.3480 0.7543; C 0.8948 0.7869 0.7481; C 0.5778 0.8760 0.7980; C 0.5543 0.2803 0.7848; C 0.7716 0.7997 0.8264; H 0.7885 0.3944 0.9008; H 0.6989 0.3312 0.0040; H 0.5350 0.4485 0.9275; H 0.7724 0.9548 0.9716; H 0.9429 0.8327 0.0420; H 0.0197 0.8960 0.9362; H 0.7709 0.2906 0.5210; H 0.5243 0.3642 0.4837; H 0.6020 0.1880 0.5097; H 0.1229 0.3354 0.5716; H 0.2191 0.4745 0.5344; H 0.0607 0.4849 0.6296; H 0.7442 0.8557 0.5251; H 0.9893 0.7928 0.5675; H 0.8807 0.9684 0.5618; H 0.2712 0.9718 0.6607; H 0.4411 0.9871 0.5736; H 0.3966 0.1035 0.6594; H 0.8876 0.0609 0.7200; H 0.9754 0.1945 0.7622; H 0.9581 0.1825 0.6436; H 0.0536 0.4466 0.7785; H 0.2158 0.4432 0.8719; H 0.1465 0.2948 0.8464; H 0.1531 0.6538 0.6932; H 0.1676 0.6708 0.8113; H 0.1963 0.8026 0.7326; H 0.4041 0.8550 0.9175; H 0.2655 0.9475 0.8230; H 0.4206 0.0223 0.8861; H 0.7489 0.1587 0.8861; H 0.5006 0.2081 0.9191; H 0.9603 0.6634 0.9244; H 0.7153 0.7218 0.9598"}, "gas": {"Zn2(C11H17)2": {"search": "The learned potential OrbMol-v2 relaxed 40 shaken starts, with any groups turned, and no other isomer tried. DFT relaxed the shape that it has in the crystal's start, and the potential's lowest. They ended within 0.3 kJ/mol. One ring was then turned halfway to its next atom and it was relaxed again, which gained under 0.3 kJ/mol, if anything.", "ligand_atoms_at_bonding_distance": "Zn has 5 C (×2)", "dipole_D": 0.27, "structure_Å": "Zn 1.185 0.553 0.343; Zn -1.072 0.349 0.202; C 1.463 -2.123 -2.015; C -3.650 -3.609 -0.403; C 3.385 0.881 2.795; C 3.404 3.001 0.397; C -3.734 1.931 1.422; C -3.231 2.055 -1.736; C 3.072 -2.036 1.526; C 3.103 1.385 -2.345; C -3.185 -1.063 2.390; C -2.385 -0.858 -2.716; C 2.901 -1.724 -1.647; C -2.367 -2.795 -0.173; C 3.162 0.570 1.346; C 3.168 1.527 0.265; C -3.219 0.812 0.567; C -3.006 0.863 -0.855; C 3.054 -0.741 0.770; C 3.064 0.795 -0.967; C -2.987 -0.541 0.999; C -2.646 -0.452 -1.297; C 3.003 -0.600 -0.653; C -2.629 -1.317 -0.155; H 0.904 -2.441 -1.120; H 1.449 -2.950 -2.743; H 0.919 -1.270 -2.450; H -4.116 -3.340 -1.364; H -3.443 -4.691 -0.414; H -4.387 -3.410 0.390; H 2.900 0.143 3.451; H 2.996 1.873 3.068; H 4.462 0.876 3.043; H 4.484 3.236 0.371; H 3.011 3.397 1.345; H 2.931 3.566 -0.420; H -3.406 2.914 1.053; H -3.395 1.838 2.465; H -4.839 1.943 1.440; H -2.582 2.035 -2.624; H -3.037 3.000 -1.205; H -4.275 2.095 -2.098; H 4.104 -2.395 1.687; H 2.531 -2.830 0.989; H 2.608 -1.936 2.519; H 2.649 2.387 -2.374; H 2.565 0.759 -3.073; H 4.142 1.491 -2.709; H -2.928 -0.312 3.152; H -2.568 -1.954 2.582; H -4.238 -1.353 2.564; H -1.885 -0.060 -3.286; H -3.324 -1.094 -3.248; H -1.747 -1.753 -2.772; H 3.428 -2.608 -1.247; H 3.442 -1.443 -2.566; H -1.902 -3.109 0.777; H -1.636 -3.039 -0.963"}, "ZnC11H17 (the monomer)": {"search": "The learned potential OrbMol-v2 relaxed 40 shaken starts, with its groups turned and its ligands swung about the metal. DFT relaxed the shape that it has in the crystal's start, and the potential's lowest. The second ended lower, by 2.2 kJ/mol. A longer search with the potential, from another seed, then proposed a form. DFT relaxed that, which gained under 0.3 kJ/mol, if anything.", "net_unpaired_electrons": 1, "ligand_atoms_at_bonding_distance": "Zn has 3 C", "dipole_D_in_r²SCAN": 0.8, "structure_Å": "Zn -0.837 -1.143 -1.118; C 1.392 2.801 -1.183; C 1.410 -1.412 2.430; C -1.262 0.105 2.878; C 2.551 -0.668 -0.488; C -1.910 1.864 0.260; C 0.609 1.563 -1.659; C 0.786 -0.516 1.410; C -0.461 0.192 1.619; C 1.254 -0.242 0.129; C -0.774 0.909 0.469; C 0.286 0.654 -0.508; H 0.808 3.375 -0.447; H 1.627 3.466 -2.028; H 2.337 2.507 -0.703; H 2.321 -1.895 2.050; H 0.716 -2.209 2.752; H 1.687 -0.855 3.343; H -0.700 0.500 3.743; H -1.518 -0.941 3.126; H -2.201 0.671 2.808; H 3.351 0.075 -0.316; H 2.464 -0.797 -1.579; H 2.904 -1.624 -0.075; H -2.782 1.604 0.878; H -2.247 1.877 -0.789; H -1.627 2.901 0.519; H -0.316 1.890 -2.162; H 1.205 1.027 -2.417"}}}, "run_times": ["r²SCAN single point on a molecule, to choose its spin, in VASP, 2 runs (29 to 58 atoms): 86 to 132 s each on 16 vCPUs (AMD EPYC).", "rev-vdW-DF2 relaxation of a crystal and its cell in VASP (116 atoms): 1,130 s on 16 vCPUs (AMD EPYC).", "single points on a crystal, up to r²SCAN+rVV10, in VASP (116 atoms): 919 s on 16 vCPUs (AMD EPYC).", "single points on a crystal, up to PBE0, in VASP (116 atoms): 5,630 s on 32 vCPUs (AMD EPYC).", "rev-vdW-DF2 single point on a molecule in its crystal's shape, in VASP (58 atoms): 309 s on 16 vCPUs (AMD EPYC).", "a search of a molecule's shapes, with the learned potential OrbMol-v2, 3 runs (29 to 58 atoms): 62 to 231 s each on 8 vCPUs (AMD EPYC, Intel Xeon).", "rev-vdW-DF2 relaxation of a molecule in VASP, 6 runs (29 to 58 atoms): 1,001 to 2,907 s each on 16 vCPUs (AMD EPYC, Intel Xeon).", "single points on a molecule, up to r²SCAN+rVV10, in VASP, 2 runs (29 to 58 atoms): 694 to 2,638 s each on 16 vCPUs (AMD EPYC).", "single points on a molecule, up to PBE0, in VASP, 2 runs (29 to 58 atoms): 752 to 1,483 s each on 16 vCPUs (AMD EPYC)."]}